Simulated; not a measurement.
{"formula": "(C4H10N2)(C6H6O2)", "space_group": "P-1", "property": "relaxed structure and formation energy", "method": {"name": "r²SCAN+rVV10", "program": "dft", "known_error": "On molecular and organic crystals with hydrogen in our tests, none with a Hubbard U, it put 14 formation energies 0.1 eV per atom below their measured enthalpies, and made volumes 5% too small, on average. Its competing phases and elements may have used any of our builds. Put on one zero, their energies agreed within 0.13 meV per atom in nine of ten, but about one magnetic run in fifty ended in another state."}, "notes": ["The hull is built from a list of measured and predicted phases of these elements, in the same method. Most of those were relaxed by a learned potential and then loosely by DFT, which in a few left the potential's cell as it was.", "The formation energy leaves out zero-point energy, which matters with so much hydrogen, and in our tests those of compounds rich in N–H bonds lay 0.06 to 0.19 eV per atom below their measured enthalpies.", "The cohesive energy is relative to free atoms, and not to free molecules.", "An organic compound can lie far above the hull and still keep, since its bonds change only over high barriers.", "A label such as C1 counts that element's sites, in the structure's order.", "The formation energy is relative to graphite, H₂ molecules, O₂ molecules and N₂ molecules.", "Our list of phases has no other structure of this formula, so none was compared.", "In a crystal of molecules, the gap in r²SCAN+rVV10 was typically 35 to 45% narrower than by G₀W₀ in our tests."], "structure": {"cell": {"a": 5.445, "b": 6.756, "c": 7.116, "alpha": 100.19, "beta": 113.47, "gamma": 90.13}, "sites": [["C", "2i", -0.0051, 0.2114, 0.0713], ["C", "2i", 0.1407, 0.1325, 0.9332], ["C", "2i", 0.3501, 0.5237, 0.6204], ["C", "2i", 0.3847, 0.6831, 0.5295], ["C", "2i", 0.4648, 0.3436, 0.5915], ["H", "2i", 0.0977, 0.3529, 0.1758], ["H", "2i", 0.1615, 0.0503, 0.3055], ["H", "2i", 0.1333, 0.237, 0.8303], ["H", "2i", 0.2097, 0.7589, 0.0271], ["H", "2i", 0.1831, 0.8716, 0.6522], ["H", "2i", 0.2319, 0.5407, 0.7132], ["H", "2i", 0.352, 0.1193, 0.0316], ["H", "2i", 0.4331, 0.2179, 0.6573], ["O", "2i", 0.2832, 0.8635, 0.5557], ["N", "2i", 0.0245, 0.9332, 0.8026]], "relaxed_in": "r²SCAN+rVV10", "before_relaxation": {"source": "a measured one from the Crystallography Open Database", "space_group": "P-1", "cell": {"a": 5.706, "b": 6.76, "c": 7.077, "alpha": 100.27, "beta": 112.45, "gamma": 90.16}, "sites": [["C", "2i", 0.0026, 0.2117, 0.0742], ["C", "2i", 0.1429, 0.1288, 0.9364], ["C", "2i", 0.3537, 0.5205, 0.6189], ["C", "2i", 0.3847, 0.6794, 0.5277], ["C", "2i", 0.4687, 0.3434, 0.5916], ["H", "2i", 0.0974, 0.3369, 0.1697], ["H", "2i", 0.119, 0.048, 0.289], ["H", "2i", 0.1433, 0.2261, 0.8473], ["H", "2i", 0.1674, 0.7532, 0.0144], ["H", "2i", 0.194, 0.863, 0.632], ["H", "2i", 0.2533, 0.5335, 0.7003], ["H", "2i", 0.3219, 0.1147, 0.0256], ["H", "2i", 0.4469, 0.2361, 0.6552], ["O", "2i", 0.2804, 0.8586, 0.5514], ["N", "2i", 0.028, 0.9318, 0.8029]]}}, "values": {"formation_energy_eV_per_atom": -0.234, "energy_above_hull_meV_per_atom": 145, "cohesive_energy_eV_per_atom": 4.56, "band_gap_eV": 3.32, "gap_is_direct": false, "least_direct_gap_eV": 3.35, "density_g_per_cm3": 1.38, "volume_Å3_per_atom": 7.85, "magnetic_order": "none", "dimensions_of_bonding": 0, "is_polar": false, "nearest_neighbours_Å": {"H–N": 1.02, "H–O": 1.03, "C–H": 1.08, "C–O": 1.35}, "neighbours": {"C1 and C2": "2 H at 1.09 to 1.10 Å (108° apart), 1 N at 1.47 Å and 1 C at 1.52 Å (N–C–C 112°)", "C3 and C5": "1 H at 1.08 Å and 2 C at 1.39 to 1.40 Å (C–C–C 120 to 121°)", "C4": "1 O at 1.35 Å and 2 C at 1.40 Å", "H1, H3, H4, H6, H7 and H8": "1 C at 1.08 to 1.10 Å", "H2": "1 N at 1.02 Å, facing 1 O at 2.25 Å (N–H···O 130°)", "H5": "1 O at 1.03 Å, facing 1 N at 1.63 Å (O–H···N 168°)", "O": "1 H at 1.03 Å and 1 C at 1.35 Å", "N": "1 H at 1.02 Å and 2 C at 1.47 Å (C–N–C 111°)"}, "lowest_mixture_of_other_formulas": [{"formula": "NH3·H2O", "space_group": "Pbca", "share_of_atoms": 0.467, "formation_energy_eV_per_atom": -0.675}, {"formula": "C", "share_of_atoms": 0.283}, {"formula": "CH4", "space_group": "I-43m", "share_of_atoms": 0.25, "formation_energy_eV_per_atom": -0.258, "structure_is_from": "the Materials Project"}], "energy_above_that_mixture_meV_per_atom": 145}, "measured": ["Measured at 150 K: a = 5.706 Å, b = 6.760 Å, c = 7.077 Å, α = 100.27°, β = 112.45° and γ = 90.16° (Oswald et al., Acta Crystallographica B, 2005; COD 2100229). The relaxed volume is 4.8% smaller. In the measured cell, the relaxed fractional coordinates put every atom but H within 0.05 Å of its measured place, and every H within 0.23 Å. A measured place of H is often rough, above all where it was found with X-rays, which hardly see H and put it too near the atom that it is bonded to.", "Measured: volume 8.25 Å³/atom (150 K, diffraction)."], "notes_on_the_results": {"notes": ["DFT reaches this structure both by itself and after a learned potential has taken the relaxation's first steps. No distortion of lower symmetry was looked for, except any that an order of spins or orbitals brings, so the crystal may be unstable against one.", "The strongest bonds, judged by their lengths, form separate C₄H₁₀N₂ and C₆H₆O₂ groups, and the shortest contact between those is H–N at 1.63 Å. Between atoms other than H it is O–N at 2.64 Å.", "No moments survive from a start with parallel spins.", "The band gap is indirect, from the zone-boundary point k = (0.5, 0, −0.5) to a point near k = (0.51, 0.23, −0.31). The least direct gap lies at a point near k = (0.51, 0.07, −0.31). Here k is in the reciprocal axes of the conventional cell."]}, "run_times": {"relaxation_and_ground_state": ["The learned potential PET-MAD, first guess at the structure, which DFT may not use (30 atoms): 21 s on 4 vCPUs (AMD EPYC).", "r²SCAN+rVV10 single point, 2 runs (30 atoms, 48 k-points, spin-polarised): 5 to 8 s each on 16 vCPUs (AMD EPYC).", "r²SCAN+rVV10 relaxation, 5 runs (30 atoms): from 8 s (180 k-points, 2 steps) to 26 s (48 k-points, 16 steps) on 16 vCPUs (AMD EPYC), summing to 70 s.", "r²SCAN+rVV10 single point with band energies, 3 runs (30 atoms, 48 k-points): from 4 s (bands at 15 k-points) to 9 s (bands at 155 k-points) on 16 vCPUs (AMD EPYC), summing to 21 s.", "Together these used 29 vCPU-minutes."]}}